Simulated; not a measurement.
{"subject": "A step of wet etching: the Si–Si bond of SiH₂(SiH₃)–SiH₃, attacked in water by HO₂⁻, as an oxidant, with 3 further water molecules", "context": "The cluster is a free molecule that stands for one site of silicon, with no lattice to hold it. The etchant is met in the SC-1 clean. Clusters and etchants are crossed systematically, so this needn't be a workable etch, and one step's rate isn't a film's etch rate.", "cluster_smiles": "[SiH3][SiH2:1][SiH3:2]", "etchant_smiles": "[O-:3][OH:4]", "numbered_atoms": "1 is the centre, 2 leaves it, and 3 or an atom like it attacks, and parts from 4. Protons on N, O, S and halogens are free to move, so the names are of the starting forms.", "total_charge": -1, "method": {"search": "A learned potential (OrbMol-v2), with a correction for the solvent that we fitted to DFT, searched at random for the complexes, intermediates and saddles, with protons passing directly or by way of the other molecules. It kept only paths on which the named etchant breaks the named bond, though a water may bind the centre too, and which leave the cluster's other bonds whole. So an attack by another of the molecules, on another bond or on a capping group may be faster. Most of that search ran on a quicker network that we taught to copy the potential, which then refined the lowest. All structures are closed shells, so no path by way of radicals, or of the solid's own electrons and holes, was searched.", "structures_and_vibrations": "B3LYP-D4 in PySCF, in a C-PCM continuum of water with SMD's radii (but at least 2 Å for metals), then converged the lowest candidates, followed each saddle downhill to both its ends by relaxations in short steps, and gave the vibrations, by differences of its forces. Its basis is def2-SVP on H to F, and def2-TZVP on heavier atoms without the main groups' f functions, with diffuse functions on N, chalcogens and halogens. Every structure, vibration and energy here is from DFT or beyond. ", "energies": "Final energies are single points by PySCF, in the def2-TZVPD basis with density fitting, in SMD's continuum of water at 25 °C, with SMD18's radii for Br and I and at least 2 Å for each metal. Elements past Kr have def2's scalar-relativistic core potentials, and there is no other relativity, no spin–orbit coupling and no counterpoise correction. The second continuum is C-PCM, with 1.2 times the van der Waals radii (1.32 Å for H, and at least 2.4 Å for metals) and no surface tensions. The values in a vacuum are on the same structures. There most ions with two or more negative charges don't bind their last electrons, which only the basis holds in. CCSD(T) is a composite estimate of its basis limit in a vacuum, with ωB97M-V's solvation energy added: Hartree–Fock in quadruple zeta, MP2's correlation extrapolated from triple and quadruple zeta (both by PySCF), and Psi4's DLPNO-CCSD(T) less its local MP2 in triple zeta, with its normal cut-offs, but for a tight one on pairs and looser ones on triples. The bases are jun-cc-pV(n+d)Z for H, B to F and Al to Cl, cc-pwCVnZ for the d block, and aug-cc-pwCVnZ less its highest diffuse shell for the heavier p block, with core potentials from Cu on. The d block's outer cores and the heavier p block's d shells are correlated, and other cores are frozen. On 14 small reactions of ours, the local approximation was 0.014 eV (0.6% of their mean size) from canonical CCSD(T) on average, and at most 0.04 eV (3%), and bound every complex a little too weakly.", "charges_and_bond_orders": "Charges, Wiberg's bond orders (both in intrinsic atomic orbitals) and frontier levels are ωB97M-V's in SMD. Atoms are numbered by their lines in that point's own structure, and angles are in degrees.", "free_energies": "A free energy adds to each method's energy the zero-point and thermal terms of a rigid rotor and harmonic oscillator, with Grimme's free-rotor entropy for soft modes, at 1 mol/L. Each state is the lowest arrangement that was found for it, with no symmetry number or entropy of conformers, so values are for one bond. Changes of conformer and of hydrogen bonds, the moves of protons away from an intermediate's centre or within the reactants' and products' complexes, and a metal's uptake of water are all taken to be fast.", "barriers_and_rates": "The barrier is the largest rise in free energy along the path, from the separate reactants, their complex, or any intermediate that is reached before that rise's top. B3LYP-D4, with estimated thermal terms, judges which minima off the path are so reached. But where such a minimum seemed deep enough to raise the barrier, and its way in lay within about 30 kJ/mol of that top, ωB97M-V at 25 °C settles it for all methods. Every method's barrier is along the path that is lowest by ωB97M-V, which needn't be its own lowest. Rates are Eyring's, with no tunnelling or recrossing. The continuum is that of pure water at 25 °C at every temperature, which is a rough stand-in for a hot or concentrated bath, and its own entropy is counted in the energy. Bringing molecules together costs a gas's entropy here, so a barrier from the separate reactants probably grows too fast with temperature, by roughly 15 kJ/mol in 100 K, and these rates give no reliable activation energy."}, "known_errors": "These calculations missed their check against measurements, in every method. On 31 measured rates of molecules in water, ωB97M-V's barriers are 13 kJ/mol (17%) off on average, which is over a hundredfold in rate. It orders 49 of 53 clearly different pairs of molecules' rates rightly, but its differences are about as far off as the measured ones are large. Against 19 etch rates of Si, Ge and their compounds, each taken as one site's barrier, it's 27 kJ/mol (30%) off, and orders only 16 of 21 clear pairs rightly, so it doesn't predict selectivities. Its 22 activation energies are 30 kJ/mol (51%) too low on average. No molecule tested an oxidation, fluoride's attack on Si, or any bond of Si or Ge but Si–O, and nothing tested HfO₂, ZrO₂, a low-k film or any III–V compound but AlN. For Si–Si and Si–H bonds, ωB97M-V's barriers are 4 kJ/mol (5%) off on average against five etch rates of silicon, in baths with no oxidant. In our oxidations by peroxides, ωB97M-V is on average 14 kJ/mol (about 12% of the barrier) above CCSD(T) at 100 highest saddles whose O–O is over 1.7 Å, by up to 49, but on average level with it at 292 shorter ones. So a barrier with a long O–O is probably too high, and its choice between two mechanisms with unlike O–O lengths is unreliable. The products' complex is the lowest oxidised form that was found, which may lie further steps beyond the last saddle. In our own tests, three new searches in place of the one, with an earlier and less thorough way of following them up, moved 102 barriers by 4 kJ/mol (6%) on average, 13 of them by over 10, and by at most 26. Converging and vibrating the structures again in a triple-zeta basis on every atom moved 21 smaller cases' barriers by 1.2 kJ/mol (1.4%) on average, and by at most 4. The forces leave out the grid's response. Adding it, on a finer grid, moved 34 structures' free energies by 0.3 kJ/mol on average (0.4% of a typical barrier), and by at most 3.", "separate_reactants": {"about": "The zero of every level is the cluster alone at 1 mol/L, and the etchant together with its waters at 1 mol/L, each in the continuum. The etchant's waters are arranged as in a further search, for forms with fewer hydrogen bonds, whose softer vibrations lower the free energy. ", "cluster": {"centre": "Si2", "centre's_charge": 0.2, "centre's_neighbours": [{"atoms": "Si2–Si3", "group": "SiH₃, which leaves", "length_ang": 2.348, "bond_order": 1.01, "charge": 0.4}, {"atoms": "Si2–Si1", "group": "SiH₃", "length_ang": 2.347, "bond_order": 1.01, "charge": 0.4, "angle_from_the_leaving_atom": 111}, {"atoms": "Si2–H7", "group": "H", "length_ang": 1.489, "bond_order": 0.96, "charge": -0.11, "angle_from_the_leaving_atom": 110}, {"atoms": "Si2–H8", "group": "H", "length_ang": 1.489, "bond_order": 0.96, "charge": -0.11, "angle_from_the_leaving_atom": 110}], "highest_filled_eV": -9.796, "lowest_empty_eV": 1.121}, "etchant_with_its_waters": {"molecules": "HO₂⁻ + 3 H₂O", "highest_filled_eV": -8.871, "imaginary_modes_counted_as_real_per_cm": ["54i"]}}, "mechanism": "oxidation in several steps", "lowest_path_found": [{"point": "the reactants' complex", "molecules": "Si₃H₈ + HO₂⁻ + 3 H₂O", "free_energy_at_25_C_kJ_per_mol": {"ωB97M-V": 39.0, "PBE0-D3(BJ)": 42.8, "r²SCAN-D4": 38.4, "LC-ωPBE-D3(BJ)": 45.0, "CCSD(T)": 44.5, "ωB97M-V in C-PCM": 37.2}, "energy_without_thermal_terms_by_ωB97M-V_kJ_per_mol": -29.5, "centre": "Si2", "centre's_charge": 0.22, "centre's_neighbours": [{"atoms": "Si2–Si3", "group": "SiH₃, which leaves", "length_ang": 2.338, "bond_order": 1.0, "charge": 0.41}, {"atoms": "Si2–Si1", "group": "SiH₃", "length_ang": 2.341, "bond_order": 1.0, "charge": 0.4, "angle_from_the_leaving_atom": 111}, {"atoms": "Si2–H12", "group": "H", "length_ang": 1.498, "bond_order": 0.93, "charge": -0.15, "angle_from_the_leaving_atom": 109}, {"atoms": "Si2–H13", "group": "H", "length_ang": 1.485, "bond_order": 0.96, "charge": -0.12, "angle_from_the_leaving_atom": 111}]}, {"point": "saddle 1", "what": "Between the two ends of its descents, Si3–O4 forms.", "unstable_mode_per_cm": "54i", "that_mode_mostly_changes": ["Si3–O4"], "free_energy_at_25_C_kJ_per_mol": {"ωB97M-V": 41.4, "PBE0-D3(BJ)": 43.6, "r²SCAN-D4": 40.2, "LC-ωPBE-D3(BJ)": 48.3, "CCSD(T)": 46.7, "ωB97M-V in C-PCM": 38.0}, "energy_without_thermal_terms_by_ωB97M-V_kJ_per_mol": -27.0, "centre": "Si2", "centre's_charge": 0.2, "centre's_neighbours": [{"atoms": "Si2–Si3", "group": "SiH₃(O), which leaves", "length_ang": 2.338, "bond_order": 0.99, "charge": 0.44}, {"atoms": "Si2–Si1", "group": "SiH₃", "length_ang": 2.346, "bond_order": 1.01, "charge": 0.4, "angle_from_the_leaving_atom": 109}, {"atoms": "Si2–H12", "group": "H", "length_ang": 1.494, "bond_order": 0.94, "charge": -0.13, "angle_from_the_leaving_atom": 112}, {"atoms": "Si2–H13", "group": "H", "length_ang": 1.492, "bond_order": 0.95, "charge": -0.13, "angle_from_the_leaving_atom": 113}], "other_changing_bonds": [{"atoms": "Si3–O4", "length_ang": 2.425, "bond_order": 0.13}], "other_imaginary_modes_counted_as_real_per_cm": ["16i"]}, {"point": "intermediate 1", "what": "an intermediate with the bond whole", "molecules": "Si₃H₉O₂⁻ + 3 H₂O", "free_energy_at_25_C_kJ_per_mol": {"ωB97M-V": 31.9, "PBE0-D3(BJ)": 35.1, "r²SCAN-D4": 30.0, "LC-ωPBE-D3(BJ)": 41.4, "CCSD(T)": 36.9, "ωB97M-V in C-PCM": 27.1}, "energy_without_thermal_terms_by_ωB97M-V_kJ_per_mol": -39.9, "centre": "Si2", "centre's_charge": 0.14, "centre's_neighbours": [{"atoms": "Si2–Si3", "group": "SiH₃(O), which leaves", "length_ang": 2.366, "bond_order": 0.93, "charge": 0.53}, {"atoms": "Si2–Si1", "group": "SiH₃", "length_ang": 2.347, "bond_order": 1.01, "charge": 0.39, "angle_from_the_leaving_atom": 108}, {"atoms": "Si2–H12", "group": "H", "length_ang": 1.493, "bond_order": 0.95, "charge": -0.12, "angle_from_the_leaving_atom": 109}, {"atoms": "Si2–H13", "group": "H", "length_ang": 1.491, "bond_order": 0.95, "charge": -0.13, "angle_from_the_leaving_atom": 119}]}, {"point": "saddle 2", "what": "Between the two ends of its descents, Si2–O4 forms, Si2–Si3 breaks and O4–O5 breaks.", "unstable_mode_per_cm": "404i", "that_mode_mostly_changes": ["O4–O5", "Si2–O4"], "free_energy_at_25_C_kJ_per_mol": {"ωB97M-V": 62.1, "PBE0-D3(BJ)": 55.7, "r²SCAN-D4": 32.0, "LC-ωPBE-D3(BJ)": 87.9, "CCSD(T)": 55.9, "ωB97M-V in C-PCM": 55.3}, "energy_without_thermal_terms_by_ωB97M-V_kJ_per_mol": -3.9, "centre": "Si2", "centre's_charge": 0.08, "centre's_neighbours": [{"atoms": "Si2–Si3", "group": "SiH₃(O), which leaves", "length_ang": 2.506, "bond_order": 0.64, "charge": 0.72}, {"atoms": "Si2–Si1", "group": "SiH₃", "length_ang": 2.345, "bond_order": 1.01, "charge": 0.37, "angle_from_the_leaving_atom": 114}, {"atoms": "Si2–O4", "group": "O(O)(Si)", "length_ang": 2.617, "bond_order": 0.14, "charge": -0.57, "hydrogen_bonds_accepted": 1, "angle_from_the_leaving_atom": 40}, {"atoms": "Si2–H12", "group": "H", "length_ang": 1.499, "bond_order": 0.95, "charge": -0.14, "angle_from_the_leaving_atom": 121}, {"atoms": "Si2–H13", "group": "H", "length_ang": 1.503, "bond_order": 0.94, "charge": -0.14, "angle_from_the_leaving_atom": 104}], "other_changing_bonds": [{"atoms": "O4–O5", "length_ang": 1.595, "bond_order": 0.84}]}, {"point": "the products' complex", "molecules": "Si₂H₆O + SiH₃O⁻ + 3 H₂O", "free_energy_at_25_C_kJ_per_mol": {"ωB97M-V": -479.8, "PBE0-D3(BJ)": -458.5, "r²SCAN-D4": -473.1, "LC-ωPBE-D3(BJ)": -467.4, "CCSD(T)": -485.9, "ωB97M-V in C-PCM": -485.3}, "energy_without_thermal_terms_by_ωB97M-V_kJ_per_mol": -549.4, "centre": "Si2", "centre's_charge": 0.86, "centre's_neighbours": [{"atoms": "Si2–Si3", "group": "SiH₃(O), which leaves", "length_ang": 4.558, "bond_order": 0, "charge": 1.0}, {"atoms": "Si2–Si1", "group": "SiH₃", "length_ang": 2.354, "bond_order": 0.97, "charge": 0.33}, {"atoms": "Si2–O4", "group": "OH", "length_ang": 1.651, "bond_order": 0.78, "charge": -0.93, "hydrogen_bonds_accepted": 1}, {"atoms": "Si2–H12", "group": "H", "length_ang": 1.487, "bond_order": 0.92, "charge": -0.16}, {"atoms": "Si2–H13", "group": "H", "length_ang": 1.491, "bond_order": 0.89, "charge": -0.19}]}], "barrier": {"at_25_C_kJ_per_mol": {"ωB97M-V": 62.1, "PBE0-D3(BJ)": 55.7, "r²SCAN-D4": 40.2, "LC-ωPBE-D3(BJ)": 87.9, "CCSD(T)": 55.9, "ωB97M-V in C-PCM": 55.3}, "range_over_the_methods_kJ_per_mol": 47.7, "that_range_as_percent_of_ωB97M-V's_barrier": 77, "by_ωB97M-V_it_runs": "from the separate reactants to saddle 2", "its_parts_by_ωB97M-V_kJ_per_mol": {"energy_in_a_vacuum": -76.4, "the_continuum": 72.6, "zero_point_energy": 9.0, "thermal_enthalpy": -2.9, "minus_T_times_entropy": 59.9}, "the_same_rise_by_the_structures'_B3LYP-D4_kJ_per_mol": 73.0}, "rates": [{"celsius": 25, "barrier_by_ωB97M-V_kJ_per_mol": 62.1, "log10_of_the_rate_per_second_with_1_mol_per_L_of_etchant": {"ωB97M-V": 1.9, "PBE0-D3(BJ)": 3.0, "r²SCAN-D4": 5.8, "LC-ωPBE-D3(BJ)": -2.6, "CCSD(T)": 3.0, "ωB97M-V in C-PCM": 3.1}, "log10_of_the_dilute_rate_constant_from_the_separate_reactants_by_ωB97M-V_L_per_mol_s": 1.9}, {"celsius": 80, "barrier_by_ωB97M-V_kJ_per_mol": 72.7, "log10_of_the_rate_per_second_with_1_mol_per_L_of_etchant": {"ωB97M-V": 2.1, "PBE0-D3(BJ)": 3.1, "r²SCAN-D4": 5.3, "LC-ωPBE-D3(BJ)": -1.7, "CCSD(T)": 3.0, "ωB97M-V in C-PCM": 3.1}}], "another_path": {"mechanism": "oxidation in several steps", "points": ["the reactants' complex", {"point": "saddle 3", "what": "Between the two ends of its descents, Si2–O4 forms.", "unstable_mode_per_cm": "77i", "that_mode_mostly_changes": ["Si2–O4"], "free_energy_at_25_C_kJ_per_mol": {"ωB97M-V": 41.9, "PBE0-D3(BJ)": 46.4, "r²SCAN-D4": 41.0, "LC-ωPBE-D3(BJ)": 50.6, "CCSD(T)": 49.1, "ωB97M-V in C-PCM": 37.0}, "energy_without_thermal_terms_by_ωB97M-V_kJ_per_mol": -28.5, "centre": "Si2", "centre's_charge": 0.3, "centre's_neighbours": [{"atoms": "Si2–Si3", "group": "SiH₃, which leaves", "length_ang": 2.344, "bond_order": 0.99, "charge": 0.37}, {"atoms": "Si2–Si1", "group": "SiH₃", "length_ang": 2.349, "bond_order": 0.97, "charge": 0.36, "angle_from_the_leaving_atom": 115}, {"atoms": "Si2–O4", "group": "O(O)", "length_ang": 2.202, "bond_order": 0.2, "charge": -0.53, "hydrogen_bonds_accepted": 2, "angle_from_the_leaving_atom": 84}, {"atoms": "Si2–H12", "group": "H", "length_ang": 1.538, "bond_order": 0.82, "charge": -0.24, "angle_from_the_leaving_atom": 99}, {"atoms": "Si2–H13", "group": "H", "length_ang": 1.488, "bond_order": 0.93, "charge": -0.14, "angle_from_the_leaving_atom": 119}]}, {"point": "intermediate 2", "what": "an adduct", "molecules": "Si₃H₉O₂⁻ + 3 H₂O", "free_energy_at_25_C_kJ_per_mol": {"ωB97M-V": 34.7, "PBE0-D3(BJ)": 39.2, "r²SCAN-D4": 33.6, "LC-ωPBE-D3(BJ)": 44.4, "CCSD(T)": 40.8, "ωB97M-V in C-PCM": 28.1}, "energy_without_thermal_terms_by_ωB97M-V_kJ_per_mol": -35.0, "centre": "Si2", "centre's_charge": 0.36, "centre's_neighbours": [{"atoms": "Si2–Si3", "group": "SiH₃, which leaves", "length_ang": 2.345, "bond_order": 0.98, "charge": 0.35}, {"atoms": "Si2–Si1", "group": "SiH₃", "length_ang": 2.357, "bond_order": 0.95, "charge": 0.34, "angle_from_the_leaving_atom": 118}, {"atoms": "Si2–O4", "group": "O(O)", "length_ang": 1.99, "bond_order": 0.3, "charge": -0.52, "hydrogen_bonds_accepted": 2, "angle_from_the_leaving_atom": 93}, {"atoms": "Si2–H12", "group": "H", "length_ang": 1.563, "bond_order": 0.77, "charge": -0.26, "angle_from_the_leaving_atom": 91}, {"atoms": "Si2–H13", "group": "H", "length_ang": 1.5, "bond_order": 0.9, "charge": -0.17, "angle_from_the_leaving_atom": 118}]}, {"point": "saddle 4", "what": "Between the two ends of its descents, Si3–O4 forms, Si2–Si3 breaks, O4–O5 breaks and H20 moves from O7 to O5.", "unstable_mode_per_cm": "537i", "that_mode_mostly_changes": ["O4–O5", "Si3–O4"], "free_energy_at_25_C_kJ_per_mol": {"ωB97M-V": 72.8, "PBE0-D3(BJ)": 65.3, "r²SCAN-D4": 35.2, "LC-ωPBE-D3(BJ)": 102.1, "CCSD(T)": 65.8, "ωB97M-V in C-PCM": 67.6}, "energy_without_thermal_terms_by_ωB97M-V_kJ_per_mol": 7.3, "centre": "Si2", "centre's_charge": 0.53, "centre's_neighbours": [{"atoms": "Si2–Si3", "group": "SiH₃, which leaves", "length_ang": 2.459, "bond_order": 0.7, "charge": 0.34}, {"atoms": "Si2–Si1", "group": "SiH₃", "length_ang": 2.348, "bond_order": 0.97, "charge": 0.33, "angle_from_the_leaving_atom": 116}, {"atoms": "Si2–O4", "group": "O(O)", "length_ang": 1.779, "bond_order": 0.49, "charge": -0.59, "hydrogen_bonds_accepted": 1, "angle_from_the_leaving_atom": 71}, {"atoms": "Si2–H12", "group": "H", "length_ang": 1.55, "bond_order": 0.76, "charge": -0.24, "angle_from_the_leaving_atom": 84}, {"atoms": "Si2–H13", "group": "H", "length_ang": 1.501, "bond_order": 0.88, "charge": -0.18, "angle_from_the_leaving_atom": 132}], "other_changing_bonds": [{"atoms": "Si3–O4", "length_ang": 2.526, "bond_order": 0.19}, {"atoms": "O4–O5", "length_ang": 1.665, "bond_order": 0.76}]}, "the products' complex"], "barrier_at_25_C_kJ_per_mol": {"ωB97M-V": 72.8, "PBE0-D3(BJ)": 65.3, "r²SCAN-D4": 41.0, "LC-ωPBE-D3(BJ)": 102.1, "CCSD(T)": 65.8, "ωB97M-V in C-PCM": 67.6}}, "net_reaction": {"about": "That bond's reaction with the neutral reagent, between separate molecules in the continuum with no explicit water, each at 1 mol/L but for water, which is pure. The path's own products may differ from these, as by taking up water. Against eight measured equilibria, ωB97M-V's net reactions are 28 kJ/mol (109%) too favourable for the four in which HF replaces a borate's OH, and 6 (47%) off on average for the rest.", "smiles": "OO + [SiH3][SiH2][SiH3] >> O + [SiH3]O[SiH2][SiH3]", "free_energy_at_25_C_kJ_per_mol": {"ωB97M-V": -490.0, "PBE0-D3(BJ)": -463.2, "r²SCAN-D4": -476.5, "LC-ωPBE-D3(BJ)": -479.0, "CCSD(T)": -498.5, "ωB97M-V in C-PCM": -492.0}, "energy_without_thermal_terms_by_ωB97M-V_kJ_per_mol": -505.6}, "starts_in_the_search": 8168, "series": ["Si–SiH₃, with H or SiH₃ on the centre, in which what changes is the number of SiH₃ groups on the centre", "Si(SiH₃)–SiH₃, with H or OH on the centre, in which what changes is the number of OH groups on the centre", "Si(SiH₃)–SiH₃, with H or F on the centre, in which what changes is the number of F groups on the centre", "MH₂ with two M′H₃ groups, one of which leaves, in which what changes is the elements M and M′", "SiH₂(SiH₃)–SiH₃ with each etchant"], "structures_ang": {"the separate cluster": ["Si 0.111 -1.782 0.814", "Si -0.860 0.305 0.353", "Si 0.521 1.559 -1.073", "H 0.327 -2.533 -0.451", "H 1.427 -1.596 1.481", "H -0.759 -2.597 1.703", "H -2.189 0.105 -0.289", "H -1.071 1.049 1.626", "H -0.070 2.893 -1.359", "H 0.709 0.839 -2.360", "H 1.854 1.757 -0.445"], "the reactants' complex": ["Si 1.988 0.640 1.760", "Si -0.161 1.438 1.290", "Si -1.781 -0.108 1.964", "O 0.443 -2.239 0.049", "O 0.130 -0.853 -0.293", "O 1.824 -0.153 -2.125", "O -0.380 0.690 -3.632", "O -1.892 -0.917 -1.905", "H 2.882 0.741 0.576", "H 2.632 1.418 2.858", "H 1.949 -0.778 2.203", "H -0.374 2.722 2.033", "H -0.310 1.782 -0.147", "H -2.488 0.339 3.200", "H -2.823 -0.312 0.922", "H -1.171 -1.426 2.286", "H 0.231 -2.274 0.998", "H 1.204 -0.436 -1.366", "H 2.424 0.497 -1.730", "H 0.472 0.491 -3.182", "H -1.028 0.181 -3.094", "H -2.645 -0.529 -1.436", "H -1.127 -0.913 -1.228"], "saddle 1": ["Si 3.009 -0.816 -0.241", "Si 1.185 -1.653 -1.455", "Si -0.576 -2.112 0.012", "O -0.897 0.259 -0.389", "O -1.548 0.557 -1.659", "O 0.450 2.449 0.066", "O -2.833 0.762 1.309", "O -1.508 3.160 1.944", "H 3.451 -1.826 0.759", "H 4.172 -0.503 -1.117", "H 2.645 0.423 0.497", "H 1.661 -2.881 -2.160", "H 0.821 -0.678 -2.523", "H -0.453 -1.472 1.347", "H -1.945 -2.122 -0.561", "H -0.361 -3.572 0.352", "H -0.878 0.287 -2.311", "H 1.308 2.200 0.438", "H -0.021 1.570 -0.117", "H -2.784 0.087 2.002", "H -0.753 3.012 1.329", "H -2.095 0.521 0.658", "H -2.048 2.348 1.820"], "intermediate 1": ["Si -2.168 0.467 2.269", "Si -0.363 1.407 1.101", "Si 1.526 0.030 1.465", "O 2.152 -1.626 -0.783", "O 1.209 -0.590 -0.379", "O 1.303 1.115 -2.466", "O -1.251 0.168 -3.225", "O -1.130 -1.717 -1.126", "H -2.606 -0.791 1.601", "H -1.776 0.118 3.662", "H -3.354 1.365 2.348", "H -0.097 2.749 1.699", "H -0.825 1.643 -0.296", "H 1.374 -1.404 1.877", "H 2.900 0.448 1.050", "H 1.641 0.567 2.921", "H 1.891 -2.383 -0.227", "H 2.012 0.800 -3.047", "H 1.325 0.504 -1.680", "H -0.366 0.560 -3.056", "H -1.331 -0.508 -2.517", "H -0.291 -1.305 -0.782", "H -1.774 -1.615 -0.410"], "saddle 2": ["Si -0.904 -2.418 -0.460", "Si 0.132 -0.936 -1.953", "Si -0.882 1.356 -1.968", "O -0.080 1.172 -0.417", "O -0.186 2.391 0.606", "O 2.345 0.510 0.744", "O 1.265 -0.749 2.934", "O -1.037 0.895 2.809", "H -2.381 -2.211 -0.459", "H -0.681 -3.865 -0.753", "H -0.436 -2.187 0.935", "H 1.608 -1.123 -1.777", "H -0.154 -1.472 -3.328", "H -2.170 0.745 -2.466", "H -0.133 1.830 -3.180", "H -1.482 2.693 -1.510", "H -0.840 2.940 0.127", "H 2.869 -0.067 0.168", "H 1.535 0.722 0.225", "H 1.702 -0.353 2.139", "H 0.978 -1.627 2.642", "H -0.266 0.294 2.901", "H -0.804 1.460 2.040"], "the products' complex": ["Si -1.789 -2.449 -0.278", "Si -0.435 -1.778 1.527", "Si -1.126 1.503 -1.561", "O -0.250 -0.139 1.582", "O 0.111 1.008 -0.646", "O 1.771 -0.875 -1.549", "O 1.988 1.225 2.606", "O 2.140 2.523 0.112", "H -1.941 -3.930 -0.276", "H -3.145 -1.843 -0.185", "H -1.193 -2.048 -1.581", "H -1.063 -2.199 2.808", "H 0.880 -2.475 1.432", "H -2.444 1.062 -1.010", "H -1.188 2.992 -1.679", "H -1.050 0.971 -2.956", "H -0.124 0.346 0.675", "H 1.208 -1.588 -1.885", "H 1.130 -0.177 -1.236", "H 2.133 1.747 1.785", "H 1.203 0.682 2.379", "H 1.349 2.000 -0.221", "H 1.835 3.441 0.155"], "saddle 3": ["Si -1.366 -1.218 -1.428", "Si 0.832 -0.468 -1.777", "Si 1.089 1.858 -1.913", "O 0.745 -0.085 0.389", "O 2.047 0.159 0.993", "O -0.856 1.700 1.514", "O -0.058 -2.146 1.869", "O -1.758 -0.351 3.228", "H -2.025 -0.771 -0.172", "H -1.430 -2.708 -1.453", "H -2.212 -0.737 -2.559", "H 0.845 -0.789 -3.281", "H 2.008 -1.290 -1.383", "H 1.895 2.416 -0.787", "H -0.245 2.521 -1.846", "H 1.738 2.325 -3.172", "H 2.265 1.058 0.686", "H -0.255 1.046 1.043", "H -1.525 1.938 0.856", "H 0.278 -1.398 1.291", "H 0.712 -2.434 2.381", "H -1.195 -1.059 2.843", "H -1.529 0.433 2.680"], "intermediate 2": ["Si -1.465 -1.088 -1.338", "Si 0.745 -0.315 -1.612", "Si 1.054 1.975 -2.009", "O 0.760 -0.095 0.365", "O 2.074 0.286 0.865", "O -0.882 1.691 1.545", "O 0.058 -2.141 1.966", "O -1.711 -0.375 3.284", "H -2.127 -0.887 -0.019", "H -1.538 -2.550 -1.633", "H -2.318 -0.413 -2.360", "H 0.662 -0.607 -3.146", "H 1.962 -1.166 -1.403", "H 1.137 2.858 -0.812", "H -0.079 2.482 -2.839", "H 2.289 2.224 -2.812", "H 2.645 -0.429 0.525", "H -0.273 1.069 1.061", "H -1.563 1.923 0.896", "H 0.356 -1.414 1.353", "H 0.843 -2.369 2.486", "H -1.122 -1.068 2.913", "H -1.508 0.408 2.726"], "saddle 4": ["Si 1.134 -1.866 -0.345", "Si -1.099 -1.307 -0.807", "Si -1.451 0.792 -2.038", "O -1.456 -0.010 0.357", "O -1.538 -0.459 1.958", "O 0.508 1.877 0.892", "O 0.753 0.303 3.228", "O 2.271 1.984 -1.203", "H 1.587 -1.558 1.041", "H 2.062 -1.138 -1.262", "H 1.390 -3.320 -0.566", "H -1.112 -1.935 -2.225", "H -2.050 -2.299 -0.205", "H -1.388 2.175 -1.490", "H -2.794 0.658 -2.681", "H -0.448 0.733 -3.145", "H -2.317 0.068 2.204", "H -0.217 1.261 0.634", "H 0.829 1.483 1.730", "H -0.090 -0.012 2.809", "H 1.388 -0.410 3.060", "H 2.384 1.073 -1.513", "H 1.654 1.909 -0.433"]}, "run_times": ["search by a learned potential (OrbMol-v2) plus a model of solvation, 4 runs (11 to 23 atoms): 46 to 1,546 s each on 16 vCPUs (AMD EPYC).", "convergence of saddles, with the descents to their ends, by B3LYP-D4 in C-PCM water, in PySCF, 4 runs (23 atoms): 339 to 609 s each on 8 vCPUs (AMD EPYC, Intel Xeon).", "relaxation of the lowest candidates by B3LYP-D4 in C-PCM water, in PySCF, 4 runs (23 atoms): 269 to 430 s each on 8 vCPUs (AMD EPYC).", "vibrations by B3LYP-D4 in C-PCM water, in PySCF, 8 runs (23 atoms): 300 to 580 s each on 16 vCPUs (AMD EPYC).", "relaxation of the lowest candidates by B3LYP-D4 in C-PCM water, in PySCF, 5 runs (3 to 12 atoms): 17 to 139 s each on 4 vCPUs (AMD EPYC).", "vibrations by B3LYP-D4 in C-PCM water, in PySCF, 5 runs (3 to 12 atoms): 7 to 183 s each on 4 vCPUs (AMD EPYC).", "search by a learned potential (OrbMol-v2) plus a model of solvation, 2 runs (3 to 4 atoms): 10 to 60 s each on 4 vCPUs (AMD EPYC).", "def2-TZVPD single points in PySCF, in four functionals in SMD water, and in ωB97M-V also in C-PCM and a vacuum, 13 runs (3 to 23 atoms): 18 to 612 s each on 4 vCPUs (AMD EPYC, Intel Xeon)."]}